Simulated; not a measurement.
{"formula": "BaWO4", "space_group": "Cmcm", "property": "effective masses", "method": {"name": "r²SCAN without spin–orbit coupling or phonons, as the bare bands' conductivity masses, averaged over each edge's carriers at 300 K", "program": "The DFT code and BoltzTraP2 26.3.1", "known_error": "We have no test on bands as narrow as its holes', whose masses depend strongly on the functional, and whose real carriers often hop as small polarons, while in our tests the electrons' masses of 12 semiconductors were 8% off HSE06's."}, "notes": ["A carrier's mass is the harmonic mean over directions.", "The distance to the next band is the least at one k-point, among the states within 0.1 eV of the edge.", "Spin–orbit coupling on its heavy atoms can change the masses markedly.", "Coordinates of k are in the reciprocal axes of the conventional cell.", "The remaining notes are on the crystal's structure and ground state.", "The gap in r²SCAN is typically 20 to 30% too narrow, by our tests."], "structure": {"cell": {"a": 3.955, "b": 14.457, "c": 5.939}, "sites": [["Ba", "4c", 0, 0.3605, 0.25], ["W", "4c", 0, 0.0953, 0.25], ["O", "4a", 0, 0, 0], ["O", "4c", 0, 0.5821, 0.25], ["O", "8f", 0, 0.1815, 0.0312]], "relaxed_in": "r²SCAN", "starting_structure": "a calculated one from the Materials Project"}, "values": {"electron_mass_mₑ": 0.73, "electron_masses_by_direction_mₑ": {"along a": 0.47, "along c": 1.0, "along b": 1.0}, "electron_density_of_states_mass_mₑ": 0.74, "effective_density_of_conduction_states_at_300_K_per_cm3": 1.6e+19, "conduction_bottom_at": "Γ", "distance_to_the_next_conduction_band_eV": 0.27, "hole_mass_mₑ": 3.4, "hole_masses_by_direction_mₑ": {"along a": 1.9, "along c": 4.2, "along b": 8.3}, "hole_density_of_states_mass_mₑ": 5.7, "effective_density_of_valence_states_at_300_K_per_cm3": 3.4e+20, "valence_top_at": "zone-boundary point k = (0.5, 0.5, 0)", "distance_to_the_next_valence_band_eV": 0.0}, "ground_state": {"method": "r²SCAN", "program": "dft", "energy_above_hull_meV_per_atom": 109, "magnetic_order": "none"}, "notes_on_the_results": {"notes": ["The remaining notes are on the crystal's structure and ground state.", "The crystal lies 109 meV per atom above another structure of this formula, one from the Materials Project in space group I4_1/a."]}, "run_times": {"this_property": ["r²SCAN single point with band energies (12 atoms, 48 k-points, bands at 80 k-points): 17 s on 4 vCPUs (AMD EPYC).", "r²SCAN single point with band energies, 4 runs (12 atoms, 48 k-points): from 9 s (bands at 254 k-points) to 12 s (bands at 320 k-points) on 16 vCPUs (AMD EPYC), summing to 42 s.", "BoltzTraP2, band interpolation and Boltzmann transport (12 atoms, 6 bands, 578 irreducible k-points): 10 s on 4 vCPUs (AMD EPYC).", "Together these used 13 vCPU-minutes."]}}